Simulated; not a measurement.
{"formula": "Rb2PbPuSe4", "space_group": "P2/m", "property": "refractive index and optical absorption", "method": {"name": "r²SCAN+rVV10 by independent particles, moved to HSE06's gap, without excitons, local fields, phonons or spin–orbit coupling", "program": "dft", "known_error": "We have no test on magnets, and in our tests on 54 other crystals with direct gaps over 1.2 eV, it missed the refractive index measured below the gap by 3% on average."}, "notes": ["In a magnet one shift for all transitions is crude, and those within an ion's own shell, which colour many such crystals, are missing. With Pb and Pu, spin–orbit coupling could lower the edge by anything from almost nothing to about 1.2 eV, and no value from this spectrum is corrected for that. If p, d or f levels of Pb and Pu form a band edge, spin–orbit coupling mixes them, which can brighten a weak or forbidden transition, though not one that parity forbids, and can shrink the spread between polarisations. r²SCAN+rVV10 misplaces the f levels of Pu, so the transitions from or to them are unreliable.", "Spin–orbit coupling, which is left out, splits a partly filled f shell, and may change the gap and this spectrum markedly.", "The onsets share the error of HSE06's gap. We have no test on such magnets, and in our tests on four magnetic dioxides of actinides HSE06 missed the measured gap by 0.3 eV on average.", "The remaining notes are on the crystal's structure and ground state.", "A partly filled 5f shell has several states in r²SCAN, and a calculation can end in one that is up to 0.1 eV per atom above the lowest, with another gap and another ranking of the magnetic orders.", "r²SCAN puts the filled 5f levels of plutonium too high and the empty ones too low, so the real gap may be much wider than r²SCAN's.", "r²SCAN+rVV10 can choose the wrong magnetic order, or give one to a crystal that really has none."], "caution": "Some of these results are doubtful; see the notes after them.", "structure": {"cell": {"a": 7.56, "b": 4.338, "c": 8.186, "beta": 107.46}, "sites": [["Rb", "1a", 0, 0, 0], ["Rb", "1e", 0.5, 0.5, 0], ["Pb", "1f", 0, 0.5, 0.5], ["Pu", "1g", 0.5, 0, 0.5], ["Se", "2m", 0.2585, 0, 0.702], ["Se", "2n", 0.2853, 0.5, 0.3036]], "relaxed_in": "r²SCAN+rVV10", "starting_structure": "a calculated one from the Alexandria database"}, "values": {"refractive_index_at_long_wavelengths": 2.69, "electronic_permittivity": 7.22, "refractive_index_at_589_nm": 2.52, "refractive_index_at_589_nm_by_polarisation": {"perpendicular to the bc plane": 2.45, "along c": 2.49, "along b": 2.61}, "birefringence_at_long_wavelengths": 0.505, "birefringence_at_589_nm": 0.163, "abbe_number": null, "onset_of_direct_absorption_at_1_per_μm_eV": 1.08, "onset_above_band_gap_eV": 0.33, "onset_of_direct_absorption_at_10_per_μm_eV": 1.86, "direct_absorption_at_589_nm_per_μm": 6.5, "efficiency_of_an_ideal_solar_cell_0.5_μm_thick_by_direct_absorption_percent": 19.3}, "ground_state": {"method": "r²SCAN+rVV10", "program": "dft", "energy_above_hull_meV_per_atom": 0, "magnetic_order": "antiferromagnetic"}, "notes_on_the_results": {"notes": ["Every transition is moved up by 0.42 eV, which makes the least direct gap 0.88 eV, as in HSE06. The band gap in HSE06 is 0.75 eV, and without phonons nothing is absorbed between the two.", "The transition across r²SCAN+rVV10's least direct gap is forbidden or nearly so: its Kane energy 2|p|²/m is under 0.01 eV. No transition at that point up to 3.0 eV higher has a mean Kane energy of 1 eV.", "Some polarisation reaches 1 per μm at 1.07 eV, and at 1.46 eV all of them do, a spread of 0.38 eV. The first polarisation lies along a and the last nearly perpendicular to the ab plane, 87° apart.", "Up to 8 eV, the mean ε₂, smoothed by 0.1 eV, has peaks of 2.9 at 1.3 eV, 9.4 at 4.4 eV and 9.5 at 5.5 eV.", "Light of 589 nm lies above the direct gap, so the index there is the real part of a complex one, which we haven't tested and which can change fast with the wavelength. The mean index rises by 0.1778 from 656 to 486 nm, for an Abbe number of 8.5, which doesn't count, since the crystal absorbs at or near those wavelengths.", "Sunlight (AM1.5G) offers 57.5 mA/cm² above the band gap of 0.75 eV, of which a film 500 nm thick on a mirror, with no reflection at its front, absorbs 45.0 by direct transitions. With only the radiative loss of a perfect absorber with that gap, a film's efficiency would be 19.3%.", "The remaining notes are on the crystal's structure and ground state.", "The ground state's moments on plutonium are the spins alone, without the orbital moments that spin–orbit coupling brings. The real moments on plutonium, and their order, may be quite different, or they may vanish."]}, "run_times": {"this_property": ["HSE06 single point with band energies (16 atoms, 18 k-points, bands at 7 k-points, spin-polarised): 20 min on 16 vCPUs (Intel Xeon).", "HSE06 single point with band energies (16 atoms, 18 k-points, bands at 7 k-points, spin-polarised): 9.2 min on 32 vCPUs (Intel Xeon).", "PBEsol+U single point, 2 runs (16 atoms, 6 k-points, spin-polarised): 30 to 39 s each on 4 vCPUs (Intel Xeon).", "PBEsol+U search for the lowest filling of the orbitals (16 atoms, 6 k-points, spin-polarised, light settings): 5.2 min on 4 vCPUs (Intel Xeon).", "r²SCAN+rVV10 single point with independent-particle optics, 2 runs (16 atoms, 80 k-points, spin-polarised): 3.5 min (1 k-point for the optics, 46 empty bands) and 64 min (113 empty bands, k·p interpolation between the k-points) on 16 vCPUs (Intel Xeon).", "Together these used 29 vCPU-hours."]}}